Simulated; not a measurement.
{"film": "amorphous In–Ga–Zn oxide (In:Ga:Zn = 2:3:1)", "defect": "one H in an oxygen vacancy", "method": "Plane-wave PAW DFT in VASP 6.6.1, with the potentials In_d, Ga_d_GW, Zn, O and H, at 450 eV, in a periodic amorphous cell of about 72 metal atoms, made self-consistent at the one k-point (¼, ¼, ¼). Each run begins with a rough one in PBEsol, which in a charged cell gives a BRMIX warning, as it starts from neutral atoms. Every run is a single point at a structure that r²SCAN relaxed in our DFT code, in a cell that a learned potential had quenched. A defect's structure is a minimum from a search about one site. It needn't be the lowest there, nor its charge the stable one. The cell has one defect for about 100 O, and a uniform background cancels any charge. Its O are matched to the perfect film's by the least movement, which also names any vacant site, and a distance from the defect is from the nearest of that site and its H. r²SCAN and LAK are meta-GGAs, and HSE06 is a screened hybrid. A hyperfine coupling, as ESR or ENDOR sees it, is between the cell's one unpaired electron and a nucleus, with the atoms at rest, scalar relativity and no spin–orbit coupling. It has an isotropic (Fermi contact) part and a dipolar one, and its principal values include both. The core's polarisation is included for O, and left out for the metals. The nuclear g-factors are 5.586 for ¹H, −0.758 for ¹⁷O, 1.231 for ¹¹⁵In, 1.344 for ⁶⁹Ga and 0.350 for ⁶⁷Zn, from PySCF's table. An atom's spin is that within its own sphere, so the atoms' spins add up to less than one, and H's small sphere holds only about 37% of a neutral H atom's. The spread is the share of the atoms over which the spin lies, by the participation ratio of their spins' sizes. The pattern's standard deviation is that in field of all the ESR lines together, resolved splittings included, from the couplings of all the cell's In, Ga and H, taken as those isotopes, over all directions, at a g of 2 and in a much greater field. It isn't one line's width, and where one nucleus gives most of it, ESR may see separate lines. In, Ga and Zn count as bonded to O within 2.65, 2.35 and 2.5 Å, and to H within 2.45, 2.2 and 2.25, and H to O within 1.3.", "film's_making": "The film is modelled by 8 cubic, periodic and stoichiometric cells of 174 atoms, with no surface and no hydrogen of their own. A learned potential cooled each from a melt, at 10 K/ps from 1,900 to 700 K, at no pressure. r²SCAN relaxed the cells to zero pressure, though a cube keeps a shear stress of about 1 GPa, and aged them: it put a vacancy (neutral, and +2) or a proton at each O, or a hydride beside each metal atom, relaxed, undid that and relaxed again, and kept any form that was over 0.04 eV lower with no O–O or metal–metal bond. A wider search can still find lower ones. A sputtered or ALD film isn't made so, and its structure may differ.", "known_errors": "Such a form is almost never the stable one, and many sites have none. Of about 2,100, 99% lay over the mean of the two neighbouring charges in HSE06, and a neutral H atom by 1.7 to 3.2 eV. In eight small radicals in r²SCAN, each element's largest principal values were on average within 3% of those of PySCF with all electrons. In another, whose spin lies in a p orbital of O, r²SCAN's isotropic part there was 50% too large, and HSE06's 4%. At a Zn with spin in its d shell, the core's term that is left out can exceed the isotropic coupling. In six defects' cells in r²SCAN, four k-points moved the largest isotropic coupling by at most 3%, though in three the gap closed, so a larger cell, which wasn't tried, might not hold the electron so. LAK's and HSE06's values are at r²SCAN's structure, and would differ at their own. No second code has repeated a film.", "lab_check": "Against the largest principal values at ten nuclei, of interstitial Zn in ZnSe, H in CaF₂, muonium in MgO and the radicals ZnH, GaO and InO, HSE06's median miss was 5%, with eight within 30%, which passes our bars of 15% and three quarters. r²SCAN's was 5%, and LAK's 6%. But the only Ga and In among them, in GaO and InO, were 46 and 68% too small in HSE06, 30 and 44% in r²SCAN, and 10 and 12% in LAK. We found no measured coupling of a vacancy, or in a film.", "series": "Hyperfine couplings: single H atoms in oxygen vacancies in amorphous In–Ga–Zn oxide (In:Ga:Zn = 2:3:1)", "cell": {"name": "cell 7, site 124", "atoms_with_no_defect": "In24 Ga36 Zn12 O102", "side_Å": 12.98, "film's_density_g/cm³": 5.81}, "charge": "0", "hydrogen_is": "H on metal", "metals_about_the_vacant_site_in_the_perfect_film": "InGa2", "atoms_within_4_Å_of_the_defect_or_described_below,_by_their_numbers_in_this_cell,_xyz_in_Å": "the vacant site: 0.12 0.45 0.15; H 173: 0.00 0.00 0.00; Ga 31: 0.13 -1.18 -1.11; Ga 27: -0.28 2.29 0.39; In 19: 0.88 0.01 1.87; O 131: 0.13 -0.07 -2.61; O 126: 1.83 -1.81 -0.78; O 145: 0.38 2.76 -1.29; O 172: -0.21 -1.82 2.10; O 83: -2.11 2.22 0.31; O 86: -1.15 -2.45 -0.99; Ga 47: 1.06 1.58 -2.53; O 168: -2.93 -0.88 0.41; O 148: -0.44 0.88 3.23; O 136: 2.61 1.51 2.10; O 161: 2.71 1.00 -1.96; O 144: 0.14 3.73 1.44; Ga 24: 3.18 -0.68 -1.41; Ga 53: -2.89 -1.72 -1.17; Zn 63: -3.53 0.92 0.46; In 9: -0.95 -3.48 0.97; O 111: 2.38 -0.98 2.92; In 22: 3.58 0.48 3.81", "electrons": "one more than O²⁻, OH⁻, H⁻ and H₂ need", "spin's_spread": {"r²SCAN": 0.049, "LAK": 0.045, "HSE06": 0.045}, "atom_with_the_most_spin_in_its_sphere": {"r²SCAN": "Ga 27", "LAK": "Ga 27", "HSE06": "Ga 27"}, "nuclei,_which_are_any_H_and_the_atoms_with_the_most_spin_or_contact_density": [{"nucleus": "¹H of atom 173", "neighbours_(and_how_many_O_each_metal_has)": "Ga at 1.63 Å (3 O), In at 2.07 Å (4 O); nearest O at 2.61 and 2.69 Å", "spin_in_s,_p_and_d": {"r²SCAN": "0.024 0.005 0.000", "LAK": "0.020 0.006 0.000", "HSE06": "0.023 0.006 0.000"}, "isotropic_coupling_MHz": {"r²SCAN": 96, "LAK": 81, "HSE06": 91}, "principal_values_MHz": {"r²SCAN": [84, 85, 118], "LAK": [68, 69, 105], "HSE06": [78, 79, 115]}}, {"nucleus": "⁶⁹Ga of atom 27", "neighbours": "O at 1.83, 1.84 and 1.87 Å; nearest metal In at 2.95 Å", "from_the_defect_Å": 1.89, "in_the_perfect_film": "O at 1.83, 1.84, 1.84 and 1.86 Å; nearest metal Ga at 3.02 Å", "moved_from_there_Å": 0.31, "spin_in_s,_p_and_d": {"r²SCAN": "0.089 0.092 0.007", "LAK": "0.096 0.098 0.006", "HSE06": "0.091 0.095 0.009"}, "isotropic_coupling_MHz": {"r²SCAN": 1740, "LAK": 1872, "HSE06": 1755}, "principal_values_MHz": {"r²SCAN": [1680, 1681, 1859], "LAK": [1804, 1805, 2006], "HSE06": [1693, 1694, 1880]}}, {"nucleus": "⁶⁹Ga of atom 31", "neighbours": "O at 1.80, 1.85 and 1.86 Å; H at 1.63 Å; nearest metal Ga at 3.07 Å", "from_the_defect_Å": 1.63, "in_the_perfect_film": "O at 1.85, 1.86, 1.87, 2.06 and 2.09 Å; nearest metal Ga at 2.76 Å", "moved_from_there_Å": 0.36, "spin_in_s,_p_and_d": {"r²SCAN": "0.035 0.047 0.008", "LAK": "0.037 0.049 0.007", "HSE06": "0.036 0.049 0.009"}, "isotropic_coupling_MHz": {"r²SCAN": 682, "LAK": 687, "HSE06": 682}, "principal_values_MHz": {"r²SCAN": [649, 650, 746], "LAK": [653, 654, 753], "HSE06": [648, 649, 748]}}, {"nucleus": "¹¹⁵In of atom 19", "neighbours": "O at 2.08, 2.09, 2.14 and 2.31 Å; H at 2.07 Å; nearest metal Ga at 2.95 Å", "from_the_defect_Å": 1.93, "in_the_perfect_film": "O at 2.07, 2.07, 2.09, 2.11 and 2.33 Å; nearest metal Ga at 3.26 Å", "moved_from_there_Å": 0.26, "spin_in_s,_p_and_d": {"r²SCAN": "0.043 0.026 0.007", "LAK": "0.041 0.028 0.006", "HSE06": "0.051 0.029 0.008"}, "isotropic_coupling_MHz": {"r²SCAN": 1349, "LAK": 1193, "HSE06": 1437}, "principal_values_MHz": {"r²SCAN": [1311, 1316, 1418], "LAK": [1152, 1158, 1269], "HSE06": [1395, 1400, 1516]}}, {"nucleus": "¹⁷O of atom 144", "neighbours_(and_how_many_O_each_metal_has)": "Ga at 1.84 Å (3 O), In at 2.09 Å (5 O), In at 2.15 Å (6 O)", "from_the_defect_Å": 3.53, "in_the_perfect_film": "Ga at 1.84 Å (4 O), In at 2.10 Å (5 O), In at 2.15 Å (5 O)", "moved_from_there_Å": 0.3, "spin_in_s,_p_and_d": {"r²SCAN": "0.004 0.057 0.000", "LAK": "0.005 0.060 0.000", "HSE06": "0.005 0.056 0.000"}, "isotropic_coupling_MHz": {"r²SCAN": -39.8, "LAK": -41.6, "HSE06": -37.9}, "principal_values_MHz": {"r²SCAN": [-28.1, -28.5, -62.8], "LAK": [-30.1, -30.5, -64.3], "HSE06": [-26.2, -26.7, -61.0]}}, {"nucleus": "¹⁷O of atom 148", "neighbours_(and_how_many_O_each_metal_has)": "Ga at 1.85 Å (4 O), Zn at 1.92 Å (4 O), In at 2.08 Å (4 O)", "from_the_defect_Å": 3.16, "in_the_perfect_film": "Ga at 1.86 Å (4 O), Zn at 1.91 Å (4 O), In at 2.11 Å (5 O)", "moved_from_there_Å": 0.13, "spin_in_s,_p_and_d": {"r²SCAN": "0.006 0.044 0.000", "LAK": "0.006 0.045 0.000", "HSE06": "0.007 0.042 0.000"}, "isotropic_coupling_MHz": {"r²SCAN": -57.9, "LAK": -58.1, "HSE06": -59.5}, "principal_values_MHz": {"r²SCAN": [-49.1, -49.3, -75.4], "LAK": [-49.6, -49.7, -74.9], "HSE06": [-50.6, -50.9, -76.9]}}, {"nucleus": "¹¹⁵In of atom 22", "neighbours": "O at 2.09, 2.11, 2.12, 2.22 and 2.29 Å; nearest metal Ga at 3.13 Å", "from_the_defect_Å": 5.04, "in_the_perfect_film": "O at 2.08, 2.10, 2.15, 2.23, 2.28 and 2.54 Å; nearest metal Ga at 3.14 Å", "moved_from_there_Å": 0.12, "spin_in_s,_p_and_d": {"r²SCAN": "0.002 0.001 0.001", "LAK": "0.001 0.001 0.001", "HSE06": "0.002 0.001 0.001"}, "isotropic_coupling_MHz": {"r²SCAN": 57.4, "LAK": 40.4, "HSE06": 43.3}, "principal_values_MHz": {"r²SCAN": [55.9, 56.4, 60.0], "LAK": [38.7, 39.2, 43.2], "HSE06": [41.8, 42.2, 45.8]}}], "ESR_pattern's_standard_deviation_mT": {"whole": {"r²SCAN": 157.8, "LAK": 146.4, "HSE06": 165.9}, "without_the_nucleus_that_adds_most": {"r²SCAN": 75.6, "LAK": 80.1, "HSE06": 75.8}}, "run_times": ["r²SCAN single point with spin, and hyperfine couplings, in VASP (174 atoms): 1,804 s on 16 vCPUs (Intel Xeon).", "LAK single point with spin, and hyperfine couplings, in VASP (174 atoms): 3,363 s on 16 vCPUs (AMD EPYC).", "HSE06 single point with spin, and hyperfine couplings, in VASP (174 atoms): 5,266 s on 32 vCPUs (AMD EPYC)."]}